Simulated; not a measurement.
{"formula": "La4Ni3Ge8", "space_group": "Pmm2", "property": "electric field gradients and quadrupole couplings", "method": {"name": "r²SCAN", "program": "our DFT code", "known_error": "In our tests on 74 crystals, 83 quadrupole couplings of various elements lay typically 10% from the measured ones, and within 25% four times in five, though small ones can be far off."}, "notes": ["The gradients are for atoms at rest. Vzz is the tensor's principal value of largest size. A coupling is the size of eQVzz/h, for the isotope's tabulated quadrupole moment Q (Stone, IAEA, INDC(NDS)-0833, 2021). A site's number counts its element's sites in the structure's order."], "caution": "Some of these results are doubtful; see the notes after them.", "structure": {"cell": {"a": 4.197, "b": 4.304, "c": 17.017}, "sites": [["La", "1a", 0, 0, 0], ["La", "1b", 0, 0.5, 0.4961], ["La", "1c", 0.5, 0, 0.779], ["La", "1d", 0.5, 0.5, 0.2842], ["Ni", "1a", 0, 0, 0.2031], ["Ni", "1b", 0, 0.5, 0.7033], ["Ni", "1c", 0.5, 0, 0.57], ["Ge", "1a", 0, 0, 0.3434], ["Ge", "1a", 0, 0, 0.6374], ["Ge", "1b", 0, 0.5, 0.1356], ["Ge", "1b", 0, 0.5, 0.8428], ["Ge", "1c", 0.5, 0, 0.1372], ["Ge", "1c", 0.5, 0, 0.4309], ["Ge", "1d", 0.5, 0.5, 0.6371], ["Ge", "1d", 0.5, 0.5, 0.9303]], "relaxed_in": "r²SCAN", "starting_structure": "a guess, made by putting other elements into another crystal's structure, and relaxing or resizing it with learned potentials"}, "values": {"sites": {"La1": {"Vzz_1e21_V_per_m2": -3.12, "asymmetry": 0.86, "Vzz_axis": "along a", "isotope": "139La", "quadrupole_coupling_size_MHz": 15.5, "highest_NQR_line_MHz": 3.06}, "La2": {"Vzz_1e21_V_per_m2": -3.9, "asymmetry": 0.68, "Vzz_axis": "along a", "isotope": "139La", "quadrupole_coupling_size_MHz": 19.4, "highest_NQR_line_MHz": 3.95}, "La3": {"Vzz_1e21_V_per_m2": 3.92, "asymmetry": 0.98, "isotope": "139La", "quadrupole_coupling_size_MHz": 19.5, "highest_NQR_line_MHz": 3.75}, "La4": {"Vzz_1e21_V_per_m2": -2.62, "asymmetry": 0.07, "Vzz_axis": "along a", "isotope": "139La", "quadrupole_coupling_size_MHz": 13.0, "highest_NQR_line_MHz": 2.79}, "Ni1": {"Vzz_1e21_V_per_m2": -1.76, "asymmetry": 0.97, "isotope": "61Ni", "quadrupole_coupling_size_MHz": 6.88, "highest_NQR_line_MHz": 3.94}, "Ni2": {"Vzz_1e21_V_per_m2": 2.52, "asymmetry": 0.31, "isotope": "61Ni", "quadrupole_coupling_size_MHz": 9.87, "highest_NQR_line_MHz": 5.02}, "Ni3": {"Vzz_1e21_V_per_m2": -1.52, "asymmetry": 0.81, "isotope": "61Ni", "quadrupole_coupling_size_MHz": 5.94, "highest_NQR_line_MHz": 3.28}, "Ge1": {"Vzz_1e21_V_per_m2": 8.42, "asymmetry": 0.92, "isotope": "73Ge", "quadrupole_coupling_size_MHz": 39.9, "highest_NQR_line_MHz": 6.17}, "Ge2": {"Vzz_1e21_V_per_m2": -9.84, "asymmetry": 0.29, "isotope": "73Ge", "quadrupole_coupling_size_MHz": 46.7, "highest_NQR_line_MHz": 7.72}, "Ge3": {"Vzz_1e21_V_per_m2": -17.2, "asymmetry": 0.93, "isotope": "73Ge", "quadrupole_coupling_size_MHz": 81.4, "highest_NQR_line_MHz": 12.6}, "Ge4": {"Vzz_1e21_V_per_m2": -5.31, "asymmetry": 0.97, "isotope": "73Ge", "quadrupole_coupling_size_MHz": 25.2, "highest_NQR_line_MHz": 3.85}, "Ge5": {"Vzz_1e21_V_per_m2": 18.7, "asymmetry": 0.78, "isotope": "73Ge", "quadrupole_coupling_size_MHz": 88.7, "highest_NQR_line_MHz": 14.0}, "Ge6": {"Vzz_1e21_V_per_m2": 8.94, "asymmetry": 0.61, "isotope": "73Ge", "quadrupole_coupling_size_MHz": 42.4, "highest_NQR_line_MHz": 6.84}, "Ge7": {"Vzz_1e21_V_per_m2": -10.4, "asymmetry": 0.47, "isotope": "73Ge", "quadrupole_coupling_size_MHz": 49.5, "highest_NQR_line_MHz": 8.1}, "Ge8": {"Vzz_1e21_V_per_m2": -10.3, "asymmetry": 0.44, "isotope": "73Ge", "quadrupole_coupling_size_MHz": 48.7, "highest_NQR_line_MHz": 7.99}}}, "ground_state": {"method": "r²SCAN", "program": "our DFT code", "energy_above_hull_meV_per_atom": 17, "magnetic_order": "none"}, "notes_on_the_results": {"notes": ["The gradient at Ni1, Ni2 and Ni3 is less sure than the known error says. In our repeats of gradients over 0.3 × 10²¹ V/m² that passed our other checks, our DFT code's and VASP's sizes differed by over a quarter at 17 of 48 sites of Ni and 12 of 44 of Ir, against 4% of all others.", "At Ni1, Ni2, Ni3, Ge1, Ge2, Ge3, Ge4, Ge5, Ge6, Ge7 and Ge8, a coarser mesh of k-points may change the gradient by up to a quarter, or by 0.04 × 10²¹ V/m² where it is small.", "Where the asymmetry is near 1, Vzz's sign and axis say little."]}, "run_times": {"this_property": ["Our DFT code, r²SCAN single point with electric field gradients, 2 runs (15 atoms): 32 s (288 k-points) and 62 s (648 k-points) on 16 vCPUs (AMD EPYC)."]}}